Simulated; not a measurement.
{"material": "Pm-3m PdCu₃(110) on Cmcm ScGe₂(010)", "family": "joints between two conductors", "design": {"substrate": "ScGe2", "film": "PdCu3", "fit": 1}, "method": "One abrupt interface between two stoichiometric slabs in vacuum, at 0 K, with the film strained to the substrate. Indices are on the axes of each space group's standard setting. Each crystal was relaxed beforehand in r²SCAN+rVV10 in VASP. The learned potential PET-MAD ranked its faces and endings, and with D3 chose the arrangement, and but for magnetic metals and some other magnets set the film's thinning and inner displacements and each slab's far face, which DFT holds as they are. r²SCAN+rVV10 in our DFT code (PAW, 480 eV, dipole correction) relaxed up to 6 Å on each side of the interface, and the same atoms of each slab alone, for up to three pairs of endings. The values are those of the pair with the highest work of separation less the cost of its two cuts, which is the potential's less what the bare slabs gain in DFT.", "check_against_measurements": {"summary": "The works were compared with published values for 30 pairs. The 6 pairs of solid elements, whose values rest on estimated surface energies, were 0.27 J/m² off (root mean square), but the 24 of a metal on a carbide, nitride or boride, mostly measured as liquid drops and then raised by 28% (the median by which the solid metals' calculated surface energies exceed their liquids' measured surface tensions), were 1.3 J/m² too high on average, and their differences hardly beat predicting none (1.15 against 1.26 J/m²). The work functions of 41 faces, nearly all of elements, were 0.31 eV off, and 0.11 eV too low on average. Works between other compounds, and the distance, are unchecked. About a fifth of the library was added after this comparison: most of its magnets, ordered alloys and semimetals, every crystal of over 24 atoms, and those with Pr, Nd or a noble gas.", "properties": {"work of separation": {"bar": "missed, with an error in a change of 1.18 J/m², against a bar of 0.45 and 1.44 for predicting no change", "least_change_taken_as_resolved": "1.45 J/m²"}, "contact potential": {"bar": "missed, with an error in a change of 0.41 eV, against a bar of 0.30 and 0.82 for predicting no change", "least_change_taken_as_resolved": "0.45 eV"}}}, "warnings": ["Nothing tests how far the two crystals would react in time, or whether this interface could be grown. Other faces, endings or oxygen contents can give very different values."], "substrate": {"formula": "ScGe2", "space_group": "Cmcm", "lattice_lengths_A": [3.868, 14.955, 3.777], "face": "(010)", "cells_in_the_ending": 1, "outer_planes_before_relaxing": "Sc, Ge at 0.7 Å, Ge at 2.4 Å", "on_the_relaxed_bare_face": "each element's outermost atom lies at a depth of 0.0 Å for Sc and 0.3 Å for Ge", "bare_work_function_eV": 2.85}, "film": {"formula": "PdCu3", "space_group": "Pm-3m", "lattice_lengths_A": [3.665, 3.665, 3.665], "face": "(110)", "cells_in_the_ending": 1, "outer_planes_before_relaxing": "PdCu, Cu₂ at 1.3 Å, PdCu at 2.6 Å", "on_the_relaxed_bare_face": "each element's outermost atom lies at a depth of 0.0 Å for Pd and 0.1 Å for Cu", "note": "The lattice lengths are the unstrained crystal's, and the bare levels the strained film's.", "bare_work_function_eV": 4.49}, "fit": "3 cells of PdCu₃(110) on 4 of ScGe₂(010), with [001] along [001], in 58.4 Å² and 108 atoms; the film is strained by +3.1% and −0.5% in the plane and −0.9% along its normal", "values": {"work_of_separation_J_per_m2": 3.31, "shortest_distance_across_A": 2.48, "contact_potential_eV": 1.65}, "standard_errors": {"contact_potential_eV": 1.13, "shortest_distance_across_A": 0.08}, "definitions": {"work_of_separation_J_per_m2": "The energy to part the interface into two relaxed slabs, with the film still strained.", "shortest_distance_across_A": "The shortest distance between an atom of the substrate and one of the film.", "contact_potential_eV": "The film's work function less the substrate's, on the bare faces that join.", "standard_errors": "Rough allowances for tied endings, a field in a slab, charge in r²SCAN's bands or a semimetal's gap on the k-mesh. They aren't statistical, and leave out the method's own error."}, "search": ["the learned potential PET-MAD, with D3's dispersion, relaxed 32 placings of 4 pairs of endings, and has a work of separation of 3.65 J/m² for this one", "ScGe₂ ends, before relaxing and in one cell of its face, in Sc, Ge at 0.7 Å, Ge at 2.4 Å", "PdCu₃ ends, before relaxing and in one cell of its face, in PdCu, Cu₂ at 1.3 Å, PdCu at 2.6 Å"], "other_endings": ["in the same DFT with ScGe₂ ending in Ge₂, Sc at 2.2 Å, Ge at 2.9 Å, which ranks 0.01 J/m² behind: contact potential −0.61 eV and work of separation 3.31 J/m², with a bare work function of 5.10 eV for ScGe₂ and Cu–Ge nearest across (its joined cell's furthest atom, of Ge, moved 0.59 Å)", "in the same DFT with PdCu₃ ending in Cu₂, PdCu at 1.3 Å, Cu₂ at 2.6 Å, which ranks 0.31 J/m² behind: contact potential +1.87 eV and work of separation 3.00 J/m², with a bare work function of 4.71 eV for PdCu₃ and Cu–Ge nearest across (its joined cell's furthest atom, of Ge, moved 0.28 Å)", "another pair of endings ties with the first, in this ranking or in the potential's alone, so its values could have come first"], "bonding": "shortest distance across 2.48 Å (Cu–Ge, the film's atom first); contacts within 1.17 times their covalent radii and 0.7 Å of both atoms' shortest: Cu–Ge 5.1 per nm² at 2.48–2.54 Å, Pd–Ge 5.1 per nm² at 2.49–2.53 Å, Pd–Sc 13.7 per nm² at 2.70–3.01 Å, Cu–Sc 20.5 per nm² at 2.71–3.06 Å", "structure": {"cell_A": [[3.777, 0.0, 0.0], [0.0, 15.472, 0.0], [0.0, 0.0, 40.32]], "symbols": "Ge Ge Sc Ge Ge Sc Ge Ge Sc Ge Ge Sc Ge Ge Sc Ge Ge Sc Ge Ge Sc Ge Ge Sc Ge Ge Sc Ge Ge Sc Ge Ge Sc Ge Ge Sc Ge Ge Sc Ge Ge Sc Ge Ge Sc Ge Ge Sc Cu Cu Pd Cu Cu Cu Pd Cu Cu Cu Pd Cu Cu Cu Pd Cu Cu Cu Pd Cu Cu Cu Pd Cu Cu Cu Pd Cu Cu Cu Pd Cu Cu Cu Pd Cu Cu Cu Pd Cu Cu Cu Pd Cu Cu Cu Pd Cu Cu Cu Pd Cu Cu Cu Pd Cu Cu Cu Pd Cu", "substrate_atoms": 48, "positions_from_the_learned_potential_A": [[0.94, 1.93, 7.33], [2.84, 3.88, 7.34], [2.83, 1.93, 9.6], [0.95, 0.0, 10.19], [2.83, 3.87, 11.91], [0.94, 1.93, 12.6], [0.94, 3.87, 14.78], [2.83, 1.93, 14.82], [2.83, 15.41, 16.99], [0.94, 1.93, 17.45], [2.83, 1.93, 19.14], [0.94, 3.73, 20.05], [0.94, 5.8, 7.33], [2.84, 7.75, 7.34], [2.83, 5.8, 9.6], [0.95, 3.87, 10.19], [2.83, 7.74, 11.91], [0.94, 5.8, 12.6], [0.94, 7.74, 14.78], [2.83, 5.8, 14.82], [2.83, 3.93, 16.99], [0.94, 5.8, 17.96], [2.83, 5.85, 19.64], [0.94, 7.91, 20.07], [0.94, 9.67, 7.33], [2.84, 11.61, 7.34], [2.83, 9.67, 9.6], [0.95, 7.74, 10.19], [2.83, 11.6, 11.91], [0.94, 9.67, 12.6], [0.94, 11.6, 14.78], [2.83, 9.67, 14.82], [2.83, 7.67, 16.98], [0.94, 9.67, 17.43], [2.83, 9.67, 19.08], [0.94, 11.43, 20.07], [0.94, 13.54, 7.33], [2.84, 0.01, 7.34], [2.83, 13.54, 9.6], [0.95, 11.6, 10.19], [2.83, 15.47, 11.91], [0.94, 13.54, 12.6], [0.94, 15.47, 14.78], [2.83, 13.54, 14.82], [2.83, 11.67, 16.98], [0.94, 13.53, 17.96], [2.83, 13.49, 19.64], [0.94, 0.14, 20.05], [0.94, 10.99, 32.99], [0.94, 13.48, 32.99], [2.83, 14.81, 31.93], [2.83, 12.23, 31.93], [0.94, 13.52, 30.57], [0.94, 10.94, 30.57], [2.83, 12.23, 29.33], [2.83, 14.81, 29.34], [0.94, 10.94, 28.07], [0.94, 13.52, 28.07], [2.83, 14.81, 26.79], [2.83, 12.23, 26.79], [0.94, 13.52, 25.55], [0.94, 10.93, 25.52], [2.83, 12.22, 24.28], [2.83, 14.83, 24.28], [0.94, 10.94, 22.94], [0.94, 13.52, 23.03], [2.83, 14.79, 21.78], [2.83, 12.26, 21.8], [0.94, 5.83, 32.99], [0.94, 8.32, 32.99], [2.83, 9.65, 31.93], [2.83, 7.08, 31.93], [0.94, 8.37, 30.57], [0.94, 5.78, 30.57], [2.83, 7.08, 29.33], [2.83, 9.65, 29.34], [0.94, 5.79, 28.07], [0.94, 8.37, 28.07], [2.83, 9.65, 26.79], [2.83, 7.08, 26.79], [0.94, 8.38, 25.53], [0.94, 5.79, 25.54], [2.83, 7.1, 24.28], [2.83, 9.66, 24.19], [0.94, 5.82, 23.03], [0.94, 8.39, 22.94], [2.83, 9.67, 21.57], [2.83, 7.08, 21.81], [0.94, 0.67, 32.99], [0.94, 3.16, 32.99], [2.83, 4.5, 31.93], [2.83, 1.92, 31.93], [0.94, 3.21, 30.57], [0.94, 0.63, 30.57], [2.83, 1.92, 29.33], [2.83, 4.5, 29.34], [0.94, 0.63, 28.07], [0.94, 3.21, 28.07], [2.83, 4.5, 26.79], [2.83, 1.92, 26.79], [0.94, 3.2, 25.51], [0.94, 0.64, 25.51], [2.83, 1.93, 24.18], [2.83, 4.5, 24.28], [0.94, 0.66, 22.92], [0.94, 3.21, 22.93], [2.83, 4.55, 21.78], [2.83, 1.94, 21.59]], "relaxed_positions_A": [[0.94, 1.93, 7.33], [2.84, 3.88, 7.34], [2.83, 1.93, 9.6], [0.95, 0.0, 10.19], [2.83, 3.87, 11.91], [0.94, 1.93, 12.6], [0.94, 3.87, 14.78], [2.83, 1.93, 14.82], [2.83, 15.41, 17.01], [0.94, 1.93, 17.49], [2.83, 1.93, 19.19], [0.94, 3.73, 20.07], [0.94, 5.8, 7.33], [2.84, 7.75, 7.34], [2.83, 5.8, 9.6], [0.95, 3.87, 10.19], [2.83, 7.74, 11.91], [0.94, 5.8, 12.6], [0.94, 7.74, 14.78], [2.83, 5.8, 14.82], [2.83, 3.93, 17.01], [0.94, 5.81, 17.94], [2.83, 5.85, 19.64], [0.94, 7.9, 20.11], [0.94, 9.67, 7.33], [2.84, 11.61, 7.34], [2.83, 9.67, 9.6], [0.95, 7.74, 10.19], [2.83, 11.6, 11.91], [0.94, 9.67, 12.6], [0.94, 11.6, 14.78], [2.83, 9.67, 14.82], [2.83, 7.67, 17.0], [0.94, 9.67, 17.49], [2.83, 9.67, 19.15], [0.94, 11.44, 20.11], [0.94, 13.54, 7.33], [2.84, 0.01, 7.34], [2.83, 13.54, 9.6], [0.95, 11.6, 10.19], [2.83, 15.47, 11.91], [0.94, 13.54, 12.6], [0.94, 15.47, 14.78], [2.83, 13.54, 14.82], [2.83, 11.67, 17.0], [0.94, 13.53, 17.95], [2.83, 13.49, 19.64], [0.94, 0.13, 20.07], [0.94, 11.0, 33.06], [0.94, 13.48, 33.06], [2.83, 14.82, 31.99], [2.83, 12.24, 31.99], [0.94, 13.53, 30.64], [0.94, 10.95, 30.64], [2.83, 12.24, 29.4], [2.83, 14.82, 29.41], [0.94, 10.95, 28.14], [0.94, 13.53, 28.14], [2.83, 14.82, 26.85], [2.83, 12.24, 26.85], [0.94, 13.53, 25.6], [0.94, 10.94, 25.58], [2.83, 12.23, 24.34], [2.83, 14.83, 24.33], [0.94, 10.95, 23.0], [0.94, 13.52, 23.1], [2.83, 14.78, 21.81], [2.83, 12.26, 21.87], [0.94, 5.84, 33.06], [0.94, 8.33, 33.06], [2.83, 9.66, 31.99], [2.83, 7.08, 31.99], [0.94, 8.37, 30.64], [0.94, 5.79, 30.64], [2.83, 7.08, 29.4], [2.83, 9.66, 29.41], [0.94, 5.79, 28.14], [0.94, 8.37, 28.14], [2.83, 9.66, 26.85], [2.83, 7.08, 26.85], [0.94, 8.39, 25.58], [0.94, 5.8, 25.6], [2.83, 7.1, 24.34], [2.83, 9.66, 24.25], [0.94, 5.82, 23.1], [0.94, 8.38, 23.0], [2.83, 9.67, 21.63], [2.83, 7.08, 21.87], [0.94, 0.68, 33.06], [0.94, 3.17, 33.06], [2.83, 4.5, 31.99], [2.83, 1.93, 31.99], [0.94, 3.22, 30.64], [0.94, 0.63, 30.64], [2.83, 1.92, 29.4], [2.83, 4.5, 29.41], [0.94, 0.64, 28.14], [0.94, 3.21, 28.14], [2.83, 4.5, 26.85], [2.83, 1.93, 26.85], [0.94, 3.2, 25.57], [0.94, 0.65, 25.57], [2.83, 1.93, 24.25], [2.83, 4.5, 24.33], [0.94, 0.65, 22.99], [0.94, 3.21, 22.99], [2.83, 4.56, 21.81], [2.83, 1.93, 21.67]], "largest_force_eV_per_A": 0.012}, "run_times": ["structure search with the learned potential PET-MAD and D3 (108 atoms): 167 s on 16 vCPUs (AMD EPYC).", "r²SCAN+rVV10 relaxation of a slab in our DFT code, 7 runs (48 to 108 atoms): 67 to 785 s each on 16 vCPUs (Intel Xeon).", "r²SCAN+rVV10 single point of a slab in our DFT code, 7 runs (48 to 108 atoms): 61 to 570 s each on 16 vCPUs (AMD EPYC, Intel Xeon)."]}